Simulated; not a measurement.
{"formula": "Ta2O5", "space_group": "C2/c", "property": "point defect", "of": {"defect": "Re on Ta's site"}, "method": {"name": "DD-RSH-CAM supercell at one k-point, with the atoms relaxed from where r²SCAN left them after a search in PBEsol, and corrected for its size, with r²SCAN's changes of energy in a larger supercell of 168 atoms", "program": "VASP 6.6.1, with our DFT code for the band gap and the permittivities, and pydefect 0.10.1 for the correction", "known_error": "Only four levels of V to Ni in semiconductors were checked, which were 0.5 eV from measured ones on average and up to 1.2; those tests had no larger supercell, no relaxation in the hybrid and no 4d or 5d guest. This method failed a later check on impurities of many sorts, though it would have passed without the cases in Ge. It missed 6 of 24 measured levels, and we allowed at most a fifth. With each missed one put at a band edge, it was off by 19% of the gap on average, and a guess of mid-gap by 28%. That leaves out 82 more, which it hadn't settled or hadn't been run for. Of the 17 in hosts other than Ge it missed 3, and was off by 14%, against that guess's 25%."}, "notes": ["Charges from +2 to −4 were calculated, in a supercell of 70 atoms whose images lie 9.7 Å apart. There, at one mean-value k-point, away from Γ, VASP relaxed 58 defect structures with PBEsol, and then, with r²SCAN, the best at each charge that the defect held. A relaxation stops, often at its first step in the second functional, once it is predicted to gain under 4 meV more in the first or 8 meV in the second, and that gain is counted. One that runs out of steps may have up to 50 meV left. The size correction (after Kumagai and Oba) uses a static permittivity of 20 to 47 by axis.", "Spin–orbit coupling is left out, though it is strong in the 5d shell of Re, so any level or spin that involves that shell is less sure.", "The remaining notes are on the crystal's structure and ground state.", "In a wide-gap oxide of Ti, V, Nb, Ta, Mo or W, the gap in r²SCAN is typically 0 to 15% below the measured edge of absorption, by our tests."], "caution": "Some of these results are doubtful; see the notes after them.", "structure": {"cell": {"a": 12.82, "b": 4.867, "c": 5.534, "beta": 103.83}, "sites": [["Ta", "8f", 0.1403, 0.2463, 0.2653], ["O", "4e", 0, 0.1032, 0.25], ["O", "8f", 0.1103, 0.4452, 0.975], ["O", "8f", 0.2049, 0.0707, 0.6276]], "relaxed_in": "r²SCAN", "starting_structure": "a calculated one from the Open Quantum Materials Database"}, "values": {"stable_charges": null, "transition_levels": null}, "ground_state": {"method": "r²SCAN", "program": "our DFT code", "energy_above_hull_meV_per_atom": 0, "magnetic_order": "none"}, "notes_on_the_results": {"notes": ["VASP then relaxed the perfect cell and seven of the defect's structures in DD-RSH-CAM, on the same lattice. The perfect cell's atoms moved by up to 0.07 Å, which gained 0.40 eV, and the defect's structures were given the same moves beforehand. The valence-band top is the perfect cell's highest level, moved by r²SCAN's step from its k-point to the true top. The gap of 5.71 eV is DD-RSH-CAM's by our DFT code on r²SCAN's structure, plus the 0.03 eV by which relaxing widened it at the cell's k-point. These values leave out spin–orbit coupling, which narrows the ground state's gap by 0.04 eV. DD-RSH-CAM's share of exact exchange falls from 100% at short range to 20% at long range, which is the inverse of the crystal's electronic permittivity, and is half way between at 0.3 Å. Where a band edge is made of d levels whose shell isn't full, DD-RSH-CAM's gap can be far too wide: by 1 to 3 eV in the monoxides from MnO to NiO (Liu et al., 2020, J. Phys.: Condens. Matter 32, 015502). In our tests it is 0.7 eV too wide in TiO₂, whose shell is empty, and in LiCoO₂, whose cobalt has no moment, it is 6.5 eV where HSE06 gives 4.2.", "With r²SCAN, VASP also relaxed the states that are stable or nearly so in a larger supercell, of 168 atoms whose images lie 12.8 Å apart, and corrected them likewise. That changed their energies by +0.10 eV at +2, +0.03 eV at +1, +0.01 eV at 0, +0.04 eV at −1, +0.09 eV at −2, +0.22 eV at −3 and +0.43 eV at −4. DD-RSH-CAM wasn't run in that cell, and its energies at those charges are given the same changes. A still larger cell might move a level by up to as much again, either way.", "Its levels in DD-RSH-CAM aren't settled, since not every run finished soundly.", "Counting from the valence-band top, the study from r²SCAN's energies, in HSE06's gap of 4.7 eV, has (+2/+1) at 2.44 eV; (+1/0) at 2.80 eV; (0/−1) at 3.04 eV; (−1/−2) at 4.21 eV; (−2/−3) at 4.41 eV. That puts (+2/+1) 2.25 eV, (+1/0) 1.89 eV, (0/−1) 1.66 eV, (−1/−2) 0.48 eV and (−2/−3) 0.28 eV below HSE06's conduction-band bottom.", "These further numbers aren't settled. By DD-RSH-CAM's own states, at +2, 0 and −4, (+2/0) lies 2.75 eV above the valence-band top, and (0/−4) lies 0.96 eV below the conduction-band bottom.", "This defect has settled charges or levels only in r²SCAN, so no other functional confirms them.", "Across a series of dopants on Ta's site in this crystal, r²SCAN, HSE06 and DD-RSH-CAM mostly agree on the trend of the levels that all three give as values. Among 12 dopants, 37 pairs of those levels have the same charges and lie at least 5% of the gap apart in some functional, and all three put 31 of these pairs in the same order. That leaves out any level that one of them doesn't settle, on which they may agree less. On whether a dopant can turn positive, negative, both or neither anywhere in the gap, they agree for 11 of the 12 whose stable charges all three give."]}, "run_times": {"this_property": ["Our DFT code, r²SCAN DFPT permittivity and Born charges with their ground state (14 atoms, 60 k-points, further k-points of its own for the field's response): 9 s on 16 vCPUs (Intel Xeon).", "Our DFT code, RPA@r²SCAN dielectric matrix at one q-point with its ground state (14 atoms, 6 k-points, 699 empty bands, 150 eV screening cutoff): 12 s on 16 vCPUs (AMD EPYC).", "Our DFT code, DD-RSH-CAM single point (14 atoms, 36 k-points): 28 s on 16 vCPUs (AMD EPYC).", "Our DFT code, DD-RSH-CAM's screened stand-in single point with band energies (14 atoms, 36 k-points, bands at 7 k-points): 66 s on 16 vCPUs (AMD EPYC).", "Our DFT code, r²SCAN single point (14 atoms, 60 k-points): 4 s on 4 vCPUs (AMD EPYC).", "Our DFT code, HSE06 single point with band energies (14 atoms, 36 k-points, bands at 7 k-points): 61 s on 16 vCPUs (AMD EPYC).", "Our DFT code, r²SCAN single point with band energies (14 atoms, 120 k-points, bands at 4 k-points): 8 s on 4 vCPUs (AMD EPYC).", "Our DFT code, r²SCAN DFPT Γ-point phonons, permittivity and Born charges with their ground state (14 atoms, 60 k-points, further k-points of its own for the field's response): 23 s on 16 vCPUs (AMD EPYC).", "pydefect, finite-size charge corrections, 56 runs: 1 to 3 s each on 4 vCPUs, summing to 2.1 min.", "Its runs, timed or not, include those on the perfect crystal, and the semilocal search for the defect's structures."]}}